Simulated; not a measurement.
{"formula": "GdCuO2", "space_group": "R-3m", "property": "magnetic ground state among collinear orders", "method": {"name": "r²SCAN", "program": "dft", "known_error": "On compounds whose moments are Gd's in our tests, it told rightly whether a magnet has a net moment or is an antiferromagnet in 74 of 88, and gave a net moment to 14 of the 68 antiferromagnets. Its competing phases and elements may have used one too. Put on one zero, their energies agreed within 0.13 meV per atom in nine of ten, but about one magnetic run in fifty ended in another state."}, "notes": ["The moments are spins alone, and a site's is that within a sphere whose radius is about 0.4 of its atom's shortest bond.", "r²SCAN binds monovalent Cu in oxides too weakly against divalent Cu and the metal, by about 0.1 eV for each Cu atom in our test against measurement. So it makes Cu₂O unstable against CuO and Cu, though the real one is stable.", "The gap in r²SCAN is typically 20 to 30% too narrow, by our tests.", "The nearest spins form triangles, whose three spins can't all be opposed. So a non-collinear order, which this search leaves out, may be lower."], "caution": "Some of these results are doubtful; see the notes after them.", "values": {"magnetic_order": "antiferromagnetic", "kind_of_order_is_decided_in_this_method": true, "net_moment_μB_per_formula_unit": 0.0, "site_moments_μB": {"Gd": [6.86, -6.86]}, "list_of_orders": [{"order": "the ground state's order (spins opposed in 2/3 of the Gd–Gd pairs at 3.61 Å, 1/3 at 6.04 Å and 2/3 at 6.26 Å)", "energy_meV_per_magnetic_atom": -4.2}, {"order": "spins opposed in 2/3 of the Gd–Gd pairs at 3.61 Å, 1/3 at 6.04 Å and 1/3 at 6.26 Å", "energy_meV_per_magnetic_atom": -4.2}, {"order": "spins opposed in 2/3 of the Gd–Gd pairs at 3.61 Å, 2/3 at 6.04 Å and 1/3 at 6.26 Å", "energy_meV_per_magnetic_atom": -4.2}, {"order": "spins opposed in 2/3 of the Gd–Gd pairs at 3.61 Å, 2/3 at 6.04 Å and 2/3 at 6.26 Å", "energy_meV_per_magnetic_atom": -4.2}, {"order": "parallel spins", "energy_meV_per_magnetic_atom": 0}]}, "structure": {"cell": {"a": 3.612, "c": 16.998}, "sites": [["Gd", "3a", 0, 0, 0], ["Cu", "3b", 0, 0, 0.5], ["O", "6c", 0, 0, 0.3939]], "relaxed_in": "r²SCAN", "starting_structure": "a calculated one, made by putting other elements into a structure from the Materials Project or the Crystallography Open Database and relaxing it with the learned potential PET-OMat"}, "ground_state": {"method": "r²SCAN", "program": "dft", "energy_above_hull_meV_per_atom": 22}, "notes_on_the_results": {"notes": ["By their coarse meshes of k-points, the list's energies can be several meV off.", "Spins are opposed in 2/3 of the Gd–Gd pairs at 3.61 Å. The spins form alternating (101) layers, 3.1 Å apart.", "This is the lowest state found from six collinear starts. The list's distances and energies, per Gd, are from rougher runs with fewer k-points, on the structure relaxed from parallel spins. With the full k-points, and relaxed only where that promised a gain, this state lies 4.2 meV per Gd below parallel spins. Relaxing this order promised next to no gain, so its structure is the one to which the parallel start relaxed. The list leaves out further states, from 0.0 up."]}}